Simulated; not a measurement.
{"material": "amorphous Y₃₈Zn₃₆Si₂₆ oxide", "nominal_atomic_percent": {"O": 59.18, "Si": 10.61, "Y": 15.51, "Zn": 14.69}, "how_its_cells_were_made": "The learned potential PET-MAD-S 1.6 cooled 6 melts of about 102 atoms (starting temperature 3500 to 4200 K) at 78 to 92 K/ps, with its pressure corrected to DFT's, to 45% of their starting temperature, and then to 300 K in a few ps. VASP, in r²SCAN+rVV10 without spin, then relaxed each glass's atoms and volume at 0 K. Springs kept the hot anions from pairing. So fast a quench leaves more disorder than a real glass has, and the composition may really crystallise or unmix.", "cell": "Number 3 of 6. One cell's values scatter about the glass's.", "atoms_in_the_cell": {"O": 61, "Si": 11, "Y": 16, "Zn": 15}, "structure": {"method": "A learned potential's quench, last relaxed in r²SCAN+rVV10 by our DFT code.", "cubic_cell_side_angstrom": 11.052, "positions_angstrom": {"O": [[5.99, 9.06, 9.56], [1.22, 2.96, 11.0], [2.57, 9.77, 9.68], [2.45, 1.95, 8.95], [8.18, 2.12, 6.84], [4.82, 5.96, 3.08], [1.55, 4.34, 8.8], [8.89, 9.84, 7.92], [6.42, 7.58, 7.31], [8.9, 8.67, 2.41], [10.97, 2.89, 2.36], [6.67, 4.54, 10.41], [5.05, 0.42, 10.46], [8.08, 2.71, 0.93], [6.11, 3.11, 5.07], [4.91, 6.27, 8.86], [4.49, 3.51, 7.33], [7.43, 6.15, 2.35], [6.96, 6.02, 4.88], [8.49, 7.97, 10.94], [9.08, 6.85, 8.3], [8.71, 1.4, 3.81], [6.44, 0.37, 4.98], [0.2, 8.49, 9.55], [1.49, 6.73, 7.48], [0.6, 5.92, 0.23], [1.73, 5.39, 4.88], [5.54, 3.34, 1.65], [0.01, 9.3, 3.94], [7.24, 4.47, 7.66], [2.48, 4.74, 1.81], [1.47, 1.27, 3.9], [1.9, 7.21, 2.34], [8.54, 9.97, 4.7], [7.42, 10.77, 10.75], [3.79, 3.81, 10.33], [6.03, 8.16, 3.43], [8.24, 2.74, 9.4], [6.37, 0.34, 8.21], [10.27, 5.93, 2.58], [1.37, 3.02, 6.25], [2.24, 8.16, 5.28], [10.06, 0.27, 0.62], [9.48, 7.55, 4.81], [0.31, 0.06, 9.16], [1.42, 9.42, 7.34], [4.43, 6.06, 6.22], [3.7, 0.62, 5.95], [3.16, 6.56, 0.15], [9.26, 4.85, 10.82], [5.86, 7.09, 0.28], [3.14, 10.06, 3.65], [2.36, 0.73, 0.74], [3.74, 8.19, 7.56], [9.4, 4.12, 4.81], [4.44, 9.13, 1.27], [10.8, 0.85, 6.22], [7.11, 10.86, 2.47], [9.99, 3.84, 7.9], [4.56, 1.1, 2.58], [3.4, 3.26, 3.95]], "Si": [[6.33, 6.55, 3.49], [1.11, 9.68, 8.97], [8.43, 3.39, 7.89], [7.66, 0.13, 3.95], [6.23, 10.66, 9.61], [2.23, 8.04, 6.89], [4.92, 7.04, 7.41], [9.5, 8.92, 3.86], [1.95, 6.13, 1.1], [2.33, 3.34, 9.85], [8.08, 3.72, 10.72]], "Y": [[0.55, 6.92, 4.09], [7.19, 6.74, 9.55], [9.41, 9.85, 10.13], [2.59, 4.76, 6.83], [10.84, 2.53, 4.63], [6.22, 1.36, 1.08], [0.43, 2.15, 7.95], [5.54, 1.61, 6.74], [3.8, 8.13, 3.14], [6.84, 8.82, 1.31], [8.4, 8.09, 6.73], [10.92, 6.06, 9.13], [2.21, 2.47, 2.13], [4.93, 5.16, 0.79], [4.12, 8.22, 10.29], [1.47, 10.48, 5.08]], "Zn": [[3.46, 10.69, 1.78], [5.25, 4.2, 8.93], [6.0, 4.78, 6.1], [2.74, 2.09, 5.27], [3.22, 0.54, 9.99], [5.21, 2.92, 3.43], [3.16, 5.11, 3.7], [4.62, 0.11, 4.27], [9.06, 0.34, 6.93], [7.95, 2.95, 4.93], [0.6, 0.98, 0.01], [8.77, 5.6, 3.86], [9.19, 6.93, 1.35], [10.66, 4.45, 1.23], [9.51, 1.65, 1.8]]}}, "density": {"method": "The volume that VASP's r²SCAN+rVV10 gave after the learned potential's quench.", "known_error": "It was 4% from the measured density (root mean square) in 45 oxide glasses and dense films.", "g_per_cm3": 4.54}, "thermal_conductivity": {"method": "Calculated by the harmonic theory of Allen and Feldman, in r²SCAN+rVV10 without spin, by our plane-wave PAW DFT code. That relaxed the cell's atoms again at its volume, to 0.003 eV/Å, and found its force constants by perturbation theory, at 500 eV and Γ. They were interpolated to 4×4×4 wavevectors, with the long-ranged forces of the Born charges. A mode's diffusivity sums its couplings to the others by the heat flux, and we gave that sum's delta function a Gaussian's standard deviation of 1.1 meV, which is four spacings of the lower half of the modes. The modes have Bose–Einstein statistics, and the structure is frozen at every temperature. Anharmonicity, the long free paths of sound waves, any electrons' heat and a film's interfaces are left out.", "known_error": "It usually reads low, and it failed its check on films. For about 55 bulk oxide glasses at room temperature, it gave a median 0.8 of the measured value, and 0.65 to 1.1 for eight in ten. About a quarter of those were measured as diffusivities, which we multiplied by our own heat capacities. For 19 oxide and nitride films the median was 0.8 too, but that range was 0.5 to 1.6, and it predicted the changes between one laboratory's films no better than assuming none. In–Zn and In–Ga–Zn oxides read 0.45 to 0.75, and no oxide of Hf or Zr could be checked. Other temperatures are nearly unchecked, and the cold values can be much lower still, as Si₃N₄'s was at 100 K.", "at_300_k_w_per_m_k": 0.738, "along_x_y_and_z_at_300_k_w_per_m_k": [0.808, 0.687, 0.719], "by_temperature_w_per_m_k": {"100 K": 0.426, "150 K": 0.555, "200 K": 0.639, "250 K": 0.697, "300 K": 0.738, "400 K": 0.789, "500 K": 0.818, "600 K": 0.836}}, "dielectric_response": {"method": "Perturbation theory in r²SCAN+rVV10 by our DFT code, on a shifted 2×2×2 mesh, with the ions' part from the harmonic modes at Γ. One soft mode can dominate that part in a cell.", "known_error": "These weren't themselves checked against measurements. In 356 oxide cells both constants were a median 2% above those of a method in VASP, whose static constant erred by about 25% against measured oxides. That one was 1.6 to 1.8 times too high for five of nine films with much La or Zr, and only 0.4 to 0.6 of the four highest measured constants, those of Nb₂O₅, SrTa₂O₆, LaLuO₃ and a bismuth borate.", "electronic_dielectric_constant": 3.38, "static_dielectric_constant": 13.3, "mean_born_charges_e": {"O": -2.03, "Si": 3.18, "Y": 3.71, "Zn": 1.99}}, "run_times": ["r²SCAN+rVV10 relaxation, perturbation theory with a field and Allen–Feldman sums in our DFT code (103 atoms): 583 s on 16 vCPUs (AMD EPYC)."]}